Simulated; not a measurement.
{"formula": "BiB2O4(OH)", "space_group": "P3_1", "property": "orbital make-up of the electronic states", "method": {"name": "r²SCAN, with Löwdin's projections of the states", "program": "our DFT code", "known_error": "In our tests on 61 crystals, our DFT code and VASP agreed within 0.05 eV on a centre and 1 point on a share nine times in ten, but another choice of orbitals often changes a share by 10 to 60% of itself, and typically moves a centre by 0.1 eV, or by 0.3 for an early metal's d and 0.7 for a metal's p."}, "notes": ["Our DFT code projects the states on free atoms' orbitals, made orthogonal by Löwdin's method, and our own script averages over energy, so counts and shares are approximate.", "A shell's centre is the mean energy of the middle 80% of its filled states, over all its element's atoms, and its marks are the means around their 10% and 90% points. Its count includes its share of the bonds, so a formally empty shell has one too.", "What a shell has below the lowest energy that is counted, as in the 2s bands of N, O and F, is left out, so its count can be short.", "Energies are from the valence-band top, and states are counted down to −12 eV, or −17 for Bi 6s. A shell may have gaps between its marks, so its centre is a mean and needn't be a level. Weight in a distant band can pull a mark far out, and the centre too.", "The shares of the highest filled and the lowest empty state are means over any states that are degenerate with them. Those within 0.3 eV can differ, since a flatter band nearby can outweigh that state.", "The rest of the states lies in shells that aren't named, such as most elements' outer s, or in no orbital, as between the atoms.", "These states are calculated without spin–orbit coupling, which would split Bi 6p.", "The remaining notes are on the crystal's structure and ground state.", "With spin–orbit coupling a gap in r²SCAN is usually too narrow, so it needn't be nearer the real one than the gap without."], "values": {"filled_shells": {"Bi 6s": {"electrons_per_atom": 1.8, "centre_eV": -8.38, "lower_mark_eV": -10.3, "upper_mark_eV": -1.4}, "Bi 6p": {"electrons_per_atom": 1.3, "centre_eV": -3.93, "lower_mark_eV": -6.4, "upper_mark_eV": -1.7}, "H 1s": {"electrons_per_atom": 0.4, "centre_eV": -6.75, "lower_mark_eV": -8.5, "upper_mark_eV": -3.7}, "B 2p": {"electrons_per_atom": 1.0, "centre_eV": -5.9, "lower_mark_eV": -8.1, "upper_mark_eV": -2.9}, "O 2p": {"electrons_per_atom": 4.9, "centre_eV": -3.53, "lower_mark_eV": -7.8, "upper_mark_eV": -1.0}}, "shares_within_0.3_eV_of_the_valence_band_top_percent": {"O 2p": 93, "Bi 6s": 4, "Bi 6p": 1, "B 2p": 1, "the rest": 2}, "shares_within_0.3_eV_of_the_conduction_band_bottom_percent": {"Bi 6p": 70, "O 2p": 13, "B 2p": 3, "H 1s": 1, "Bi 6s": 1, "the rest": 13}, "shares_of_the_highest_filled_state_percent": {"O 2p": 94, "Bi 6s": 4, "Bi 6p": 1, "the rest": 1}, "shares_of_the_lowest_empty_state_percent": {"Bi 6p": 69, "O 2p": 11, "B 2p": 4, "H 1s": 1, "the rest": 15}}, "structure": {"cell": {"a": 6.688, "c": 6.681}, "sites": [["Bi", "3a", 0.0505, 0.4328, 0], ["H", "3a", 0.5681, 0.2388, 1.0093], ["B", "3a", 0.1105, 0.103, 0.402], ["B", "3a", 0.3899, 0, 0.2156], ["O", "3a", 0.0125, 0.0677, 0.9293], ["O", "3a", 0.1335, 0.3353, 0.4081], ["O", "3a", 0.144, 0.5765, 0.6929], ["O", "3a", 0.3405, 0.1487, 0.3438], ["O", "3a", 0.5455, 0.3968, 0.7694]], "relaxed_in": "r²SCAN", "starting_structure": "a calculated one from the Materials Cloud three-dimensional crystals database, as copied in the data set Massive Atomic Diversity"}, "ground_state": {"method": "r²SCAN", "program": "our DFT code", "energy_above_hull_meV_per_atom": 5, "magnetic_order": "none"}, "notes_on_the_results": {"notes": ["The remaining notes are on the crystal's structure and ground state.", "Without spin–orbit coupling, a wide gap in r²SCAN of an oxide of Bi is typically within about 10% of the measured edge of absorption."]}, "run_times": {"this_property": ["Our DFT code, r²SCAN single point with density of states (27 atoms, 100 k-points, 900-point k-mesh for the density of states): 53 s on 16 vCPUs (AMD EPYC)."]}}